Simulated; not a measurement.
{"formula": "CeIrI", "space_group": "P-3m1", "property": "electric field gradients and quadrupole couplings", "method": {"name": "r²SCAN+rVV10", "program": "dft", "known_error": "These runs use the DFT code's usual PAW data, as the ground state did."}, "notes": ["The gradients are for atoms at rest. Vzz is the tensor's principal value of largest size. A coupling is the size of eQVzz/h, for the isotope's tabulated quadrupole moment Q (Stone, IAEA, INDC(NDS)-0833, 2021).", "Spin–orbit coupling is left out, which can move the gradients at and beside Ce, Ir and I. In our tests it moved some heavy elements' by next to nothing, and Bi's in Bi₂Se₃ by over half.", "The gradients are those of the magnetic state, whose order, uneven filling of the orbitals or slight distortion can give a site a gradient or an asymmetry that the structure's symmetry forbids. Where it makes a site's atoms differ, the largest is given. An NQR line leaves out the hyperfine field of that order, which would split it.", "The remaining notes are on the crystal's structure and ground state.", "r²SCAN leaves the 4f electron of trivalent Ce at the Fermi level, which can make an insulator a metal. A partly filled 4f shell has several states in r²SCAN, and a calculation can end in one that is up to 0.1 eV per atom above the lowest.", "Without a U, r²SCAN+rVV10 can turn an insulating oxide or halide with moments into a metal.", "r²SCAN+rVV10 can give a metal moments that are too large, or that the real one lacks, and can choose the wrong order."], "caution": "Some of these results are doubtful; see the notes after them.", "structure": {"cell": {"a": 4.338, "c": 11.415}, "sites": [["Ce", "2c", 0, 0, 0.1644], ["Ir", "2d", "1/3", "2/3", 0.0036], ["I", "2d", "1/3", "2/3", 0.6479]], "relaxed_in": "r²SCAN+rVV10", "starting_structure": "a calculated one, made by putting other elements into a structure from the Materials Project or the Crystallography Open Database and relaxing it with the learned potential PET-OMat"}, "values": {"sites": {"Ce": {"Vzz_1e21_V_per_m2": null}, "Ir": {"Vzz_1e21_V_per_m2": 13.2, "asymmetry": 0.0, "Vzz_axis": "along c", "isotope": "191Ir", "quadrupole_coupling_size_MHz": 261, "highest_NQR_line_MHz": 131}, "I": {"Vzz_1e21_V_per_m2": 2.76, "asymmetry": 0.0, "isotope": "127I", "quadrupole_coupling_size_MHz": 45.9, "highest_NQR_line_MHz": 13.8}}}, "ground_state": {"method": "r²SCAN+rVV10", "program": "dft", "energy_above_hull_meV_per_atom": 18, "magnetic_order": "antiferromagnetic", "kind_of_order_is_decided_in_this_method": false}, "notes_on_the_results": {"notes": ["In 10²¹ V/m², Vzz comes out as −4.42 (asymmetry 0.00) at Ce. That isn't given as a value, since the f shell may be partly filled, and this calculation can't be relied on for which of its orbitals are filled.", "By Löwdin's projections in the DFT code, Ir's d orbitals hold 8.02 electrons, and dxy + dx²−y² − (dxz + dyz)/2 − dz² is −0.33, with z along the axis of Vzz. These counts move charge from anions to cations, so they compare only between sites with like neighbours, and to about 0.03 electron. A positive imbalance makes Vzz more positive, but uneven p orbitals, which aren't counted, often outweigh it.", "The gradient at Ir is less sure than the known error says.", "At I, a coarser mesh of k-points may change the gradient by up to a quarter, or by 0.04 × 10²¹ V/m² where it is small.", "The remaining notes are on the crystal's structure and ground state.", "The magnetic order is undecided, since the states that were compared may fill their orbitals differently."]}, "run_times": {"this_property": ["r²SCAN+rVV10 single point with electric field gradients (12 atoms, 576 k-points, spin-polarised): 88 s on 16 vCPUs (Intel Xeon).", "r²SCAN+rVV10 single point with electric field gradients on a coarser k-mesh as a check (12 atoms, 288 k-points, spin-polarised): 1.7 min on 4 vCPUs (Intel Xeon).", "r²SCAN+rVV10 single point (12 atoms, 288 k-points, spin-polarised): 81 s on 16 vCPUs (Intel Xeon).", "Together these used 52 vCPU-minutes."]}}